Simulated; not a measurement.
{"formula": "PdSnF6", "space_group": "R-3", "property": "phonon spectrum", "method": {"name": "harmonic phonons by finite displacements in r²SCAN", "program": "The DFT code for the forces and phonopy 4.13 for the interpolation, with our own scripts for the force constants and sums", "known_error": "In our tests of r²SCAN on magnetic insulators, mostly with a U, the highest optical frequency at Γ, without any longitudinal shift, was typically 1% from the measured one and at worst 35% (17 crystals), and the entropy, which lacks the spins' part, up to 22% too low (4)."}, "notes": ["The force constants are from frozen waves at 4 distinct wavevectors, on a superlattice that is at least 10 Å across.", "The LO–TO splitting is from Born charges and ε∞ found by perturbation theory with PBEsol+U, on the crystal as relaxed in PBEsol+U, with a U of 3.5 eV on Pd, so the longitudinal modes and the highest frequency are less sure than the rest.", "The optical frequencies at Γ are without the shift of the longitudinal modes.", "The sums over the modes are given whether or not the crystal survives to each temperature, and leave out anharmonicity, thermal expansion and the spins' part.", "An instability between the calculated wavevectors could be missed, as could a weak one to a uniform strain.", "The Debye temperature is that of a Debye spectrum with the same mean frequency, and can lie far from the usual one, which rests on the sound waves.", "The dispersion's lines are in the reciprocal axes of the conventional cell, and run from Γ up to the wave that doubles the primitive cell. A point with * is interpolated, which is least sure for the lowest branches, and can make a real mode imaginary. At ζ = 0 the longitudinal modes have their shift for that direction.", "Wavevectors q are in the reciprocal axes of the conventional cell.", "The values leave out spin–orbit coupling.", "The remaining notes are on the crystal's structure and ground state.", "r²SCAN can choose the wrong magnetic order, or give one to a crystal that really has none."], "caution": "The crystal's structure or ground state is in some doubt; see the notes after the results.", "structure": {"cell": {"a": 5.182, "c": 14.554}, "sites": [["Pd", "3a", 0, 0, 0], ["Sn", "3b", 0, 0, 0.5], ["F", "18f", 0.0182, 0.3605, 0.2454]], "relaxed_in": "r²SCAN", "starting_structure": "a calculated one, made by putting other elements into a structure from the Materials Project or the Crystallography Open Database and relaxing it with the learned potential PET-OMat"}, "values": {"has_imaginary_modes": false, "highest_frequency_cm-1": 621, "optical_frequencies_at_gamma_cm-1": [124, 124, 142, 142, 155, 170, 170, 204, 211, 254, 277, 277, 296, 302, 302, 468, 468, 538, 539, 539, 592], "highest_longitudinal_frequency_at_gamma_cm-1": 620, "frequencies_at_zone_boundary_cm-1": {"q = (0, 1/2, 1)": [55, 57, 78, 106, 117, 123, 141, 145, 172, 172, 198, 227, 228, 269, 285, 296, 316, 344, 468, 539, 539, 543, 543, 582], "q = (1/2, 0, 1/2)": [78, 87, 89, 91, 105, 111, 142, 152, 177, 178, 218, 221, 247, 265, 288, 296, 308, 316, 466, 468, 541, 542, 587, 609], "q = (0, 0, 3/2)": [85, 85, 90, 90, 109, 114, 159, 159, 165, 165, 205, 235, 274, 274, 279, 296, 298, 298, 466, 466, 541, 541, 590, 621]}, "dispersion_cm-1": {"(ζ, 0, 0)": {"ζ = 0": [0, 0, 0, 124, 124, 142, 148, 155, 170, 181, 204, 211, 254, 277, 277, 296, 302, 333, 468, 468, 538, 539, 592, 609], "ζ = 3/8*": [53, 65, 87, 100, 113, 122, 141, 160, 163, 183, 211, 219, 243, 271, 283, 298, 301, 329, 468, 473, 539, 542, 588, 604], "ζ = 3/4*": [50, 79, 93, 102, 108, 133, 136, 158, 163, 178, 198, 231, 256, 269, 283, 297, 306, 318, 467, 480, 535, 546, 586, 605], "ζ = 9/8*": [56, 65, 88, 103, 113, 132, 145, 159, 163, 172, 202, 235, 261, 274, 278, 296, 301, 312, 467, 474, 539, 542, 589, 614], "ζ = 3/2": [55, 57, 78, 106, 117, 123, 141, 145, 172, 172, 198, 227, 228, 269, 285, 296, 316, 344, 468, 539, 539, 543, 543, 582]}, "(ζ, ζ, 0)": {"ζ = 0": [0, 0, 0, 124, 124, 142, 148, 155, 170, 181, 204, 211, 254, 277, 277, 296, 302, 333, 468, 468, 538, 539, 592, 609], "ζ = 1/6*": [35, 59, 67, 109, 116, 136, 139, 155, 172, 176, 209, 221, 250, 263, 289, 295, 298, 331, 467, 472, 540, 540, 590, 606], "ζ = 1/4*": [51, 83, 91, 98, 104, 125, 132, 149, 172, 188, 214, 219, 247, 258, 283, 298, 308, 330, 467, 479, 540, 541, 587, 600], "ζ = 1/3*": [64, 78, 84, 104, 109, 121, 128, 141, 174, 191, 206, 219, 244, 262, 277, 297, 321, 329, 467, 494, 540, 541, 584, 588], "ζ = 1/2": [55, 57, 78, 106, 117, 123, 141, 145, 172, 172, 198, 227, 228, 269, 285, 296, 316, 344, 468, 539, 539, 543, 543, 582]}, "(0, 0, ζ)": {"ζ = 0": [0, 0, 0, 124, 124, 142, 142, 163, 170, 170, 211, 236, 254, 277, 277, 302, 302, 305, 468, 468, 539, 539, 592, 620], "ζ = 3/8*": [26, 26, 33, 122, 122, 143, 143, 158, 170, 170, 209, 238, 256, 277, 277, 301, 301, 305, 468, 468, 539, 539, 592, 620], "ζ = 3/4*": [49, 49, 63, 115, 115, 147, 147, 147, 169, 169, 207, 238, 263, 276, 276, 299, 299, 303, 467, 467, 540, 540, 591, 621], "ζ = 9/8*": [70, 70, 89, 103, 103, 131, 154, 154, 167, 167, 205, 236, 274, 275, 275, 298, 298, 299, 467, 467, 541, 541, 590, 621], "ζ = 3/2": [85, 85, 90, 90, 109, 114, 159, 159, 165, 165, 205, 235, 274, 274, 279, 296, 298, 298, 466, 466, 541, 541, 590, 621]}}, "density_of_states": {"bin_width_cm-1": 40, "percent_of_modes": [1, 8, 12, 12, 10, 7, 9, 11, 4, 0, 0, 6, 2, 8, 6, 2]}, "mean_frequency_cm-1": 273, "mean_frequency_by_element_cm-1": {"Pd": 161, "Sn": 218, "F": 301}, "debye_temperature_of_the_mean_frequency_K": 524, "widest_gap_cm-1": 122, "branch_groups": [{"branches": 18, "range_cm-1": [0, 344], "kinetic_energy_percent": {"F": 70, "Pd": 17, "Sn": 14}}, {"branches": 6, "range_cm-1": [466, 621], "kinetic_energy_percent": {"F": 91}}], "zero_point_energy_meV_per_atom": 50.8, "vibrational_free_energy_meV_per_atom": {"50 K": 50, "100 K": 48, "200 K": 34, "298 K": 12, "600 K": -96, "1000 K": -296}, "vibrational_entropy_J_per_K_mol_atoms": {"50 K": 2.5, "100 K": 7.9, "200 K": 18.0, "298 K": 25.8, "600 K": 41.6, "1000 K": 53.9}, "isochoric_heat_capacity_J_per_K_mol_atoms": {"50 K": 4.9, "100 K": 11.1, "200 K": 17.9, "298 K": 21.0, "600 K": 23.8, "1000 K": 24.5}, "isochoric_specific_heat_at_298_K_J_per_g_K": 0.495, "mean_on_site_force_constant_N_per_m": {"Pd": 220, "Sn": 543, "F": 134}, "rms_displacement_along_one_axis_at_298_K_Å": {"Pd": 0.093, "Sn": 0.089, "F": 0.127}, "rms_displacement_along_one_axis_at_0_K_Å": {"Pd": 0.038, "Sn": 0.035, "F": 0.066}, "rms_displacement_by_axis_at_298_K_Å": {"Pd": {"c": 0.089, "perpendicular to c": 0.095}, "Sn": {"c": 0.084, "perpendicular to c": 0.091}, "F": {"c": 0.132, "perpendicular to c": 0.124}}}, "ground_state": {"method": "r²SCAN", "program": "dft", "energy_above_hull_meV_per_atom": 0, "magnetic_order": "antiferromagnetic"}, "notes_on_the_results": {"notes": ["The zone's boundary is listed only where a wave doubles the cell. The softest mode there has 38% of its kinetic energy on Pd, 37% on Sn and 25% on F.", "The forces are those of its calculated antiferromagnetic order at 0 K.", "The remaining notes are on the crystal's structure and ground state.", "Without a U, the gap in r²SCAN of a compound with moments on an open d shell can be several times too narrow."]}, "run_times": {"this_property": ["r²SCAN single point, 43 runs (spin-polarised): from 7 s (16 atoms, 108 k-points) to 33 s (32 atoms, 54 k-points) on 16 vCPUs (AMD EPYC), summing to 16 min.", "PBEsol+U single point (16 atoms, 49 k-points, spin-polarised): 8 s on 4 vCPUs (AMD EPYC).", "PBEsol+U single point (16 atoms, 196 k-points, spin-polarised): 8 s on 16 vCPUs (AMD EPYC).", "PBEsol+U relaxation (16 atoms, 49 k-points, spin-polarised, 6 steps): 7 s on 16 vCPUs (AMD EPYC).", "PBEsol+U single point with band energies, 2 runs (16 atoms, 196 k-points, spin-polarised): 8 s (bands at 10 k-points) and 12 s (bands at 47 k-points) on 16 vCPUs (AMD EPYC).", "PBEsol+U DFPT permittivity and Born charges with their ground state (16 atoms, 64 k-points, further k-points of its own for the field's response, spin-polarised): 18 s on 16 vCPUs (AMD EPYC).", "phonopy, phonon spectrum and thermal properties from given force constants (8 atoms): 4 s on 4 vCPUs (Intel Xeon).", "phonopy, phonon density of states from given force constants (8 atoms): 3 s on 4 vCPUs (Intel Xeon).", "phonopy, phonon dispersion from given force constants (8 atoms): 2 s on 4 vCPUs (Intel Xeon).", "Together these used 4.4 vCPU-hours."]}}